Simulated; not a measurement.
{"formula": "Sr2Cu2Zn15", "space_group": "R-3m", "property": "relaxed structure and formation energy", "method": {"name": "r²SCAN", "program": "dft", "known_error": "On alloys and other crystals with few anions or none in our tests, it missed measured formation enthalpies by 0.05 eV per atom and volumes by 1.5% on average. Its competing phases and elements may have used any of our builds. Put on one zero, their energies agreed within 0.13 meV per atom in nine of ten, but about one magnetic run in fifty ended in another state."}, "notes": ["A learned potential took the relaxation's first steps, and DFT finished it. No distortion of lower symmetry was looked for, except any that an order of spins or orbitals brings, so the crystal may be unstable against one.", "The hull is built from a list of measured and predicted phases of these elements, in the same method. Most of those were relaxed by a learned potential and then loosely by DFT, which in a few left the potential's cell as it was.", "In our tests the cohesive energies of 22 transition metals missed by 0.4 eV per atom on average, and a compound carries its elements' errors in proportion.", "The states at the Fermi level are averaged over about 0.1 eV.", "A label such as Zn1 counts that element's sites, in the structure's order.", "The formation energy is relative to fcc Sr (ferromagnetic in r²SCAN, unlike the real metal; the moments lower that metal by about 8 meV per Sr atom), fcc Cu and hcp Zn.", "Our list of phases has no other structure of this formula, so none was compared."], "structure": {"cell": {"a": 9.024, "c": 13.107}, "sites": [["Sr", "6c", 0, 0, 0.3399], ["Cu", "6c", 0, 0, 0.0979], ["Zn", "9d", 0.5, 0, 0.5], ["Zn", "18f", 0.2832, 0, 0], ["Zn", "18h", 0.1655, 0.8345, 0.1774]], "relaxed_in": "r²SCAN", "before_relaxation": {"source": "a calculated one from the Alexandria database", "space_group": "R-3m", "cell": {"a": 9.125, "c": 13.454}, "sites": [["Sr", "6c", 0, 0, 0.3392], ["Cu", "6c", 0, 0, 0.0968], ["Zn", "9d", 0.5, 0, 0.5], ["Zn", "18f", 0.2829, 0, 0], ["Zn", "18h", 0.1647, 0.8353, 0.1785]]}}, "values": {"formation_energy_eV_per_atom": -0.173, "energy_above_hull_meV_per_atom": 55, "cohesive_energy_eV_per_atom": 1.93, "band_gap_eV": 0.0, "states_at_fermi_level_per_eV_per_atom": 0.33, "unenhanced_sommerfeld_coefficient_mJ_per_K2_per_mol_of_atoms": 0.78, "density_g_per_cm3": 6.91, "volume_Å3_per_atom": 16.22, "magnetic_order": "none", "dimensions_of_bonding": 3, "is_polar": false, "nearest_neighbours_Å": {"Zn–Zn": 2.56, "Cu–Cu": 2.57, "Sr–Cu": 3.17}, "neighbours": {"Sr": "1 Cu at 3.17 Å and 18 Zn at 3.26 to 3.46 Å", "Cu": "1 Cu at 2.57 Å, 12 Zn (3 at 2.76, 3 at 2.79 and 6 at 2.86 Å) and 1 Sr at 3.17 Å", "Zn1": "8 Zn (4 at 2.56 and 4 at 2.60 Å), 2 Cu at 2.76 Å and 2 Sr at 3.46 Å [icosahedron]", "Zn2": "8 Zn (4 at 2.56, 2 at 2.68 and 2 at 2.83 Å), 2 Cu at 2.86 Å and 2 Sr at 3.26 Å [distorted icosahedron]", "Zn3": "8 Zn at 2.60 to 2.83 Å, 1 Cu at 2.79 Å and 3 Sr (1 at 3.27, 1 at 3.35 and 1 at 3.45 Å) [distorted icosahedron]"}, "lowest_mixture_of_other_formulas": [{"formula": "SrCu2Zn9", "space_group": "I4_1/amd", "share_of_atoms": 0.632, "formation_energy_eV_per_atom": -0.216, "structure_is_from": "Alexandria"}, {"formula": "SrZn5", "space_group": "Pnma", "share_of_atoms": 0.275, "formation_energy_eV_per_atom": -0.26, "structure_is_from": "the Materials Project"}, {"formula": "Sr4Zn51", "space_group": "R-3", "share_of_atoms": 0.093, "formation_energy_eV_per_atom": -0.219, "structure_is_from": "the Materials Project"}], "energy_above_that_mixture_meV_per_atom": 55}, "notes_on_the_results": {"notes": ["No lower state came from starting with parallel spins."]}, "run_times": {"relaxation_and_ground_state": ["The learned potential PET-MAD, first guess at the structure, which DFT may not use (19 atoms): 12 s on 4 vCPUs (AMD EPYC).", "r²SCAN single point, 2 runs (19 atoms): 14 s (112 k-points, light settings) and 21 s (32 k-points, spin-polarised) on 4 vCPUs.", "r²SCAN single point, 3 runs (19 atoms): from 7 s to 9 s (both of those: 112 k-points, spin-polarised, light settings) on 16 vCPUs (AMD EPYC), summing to 25 s.", "r²SCAN relaxation, 2 runs (19 atoms): 15 s (175 k-points, 5 steps) and 20 s (400 k-points, 4 steps) on 16 vCPUs (AMD EPYC).", "r²SCAN single point with band energies (19 atoms, 175 k-points, bands at 98 k-points): 15 s on 16 vCPUs (AMD EPYC).", "Together these used 23 vCPU-minutes."]}}